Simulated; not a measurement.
{"formula": "Sr2AuSn", "space_group": "P4/mmm", "property": "Mössbauer parameters", "of": {"nucleus": "119Sn"}, "method": {"name": "r²SCAN", "program": "dft", "known_error": "In our tests its isomer shifts missed 27 measured ones by 0.12 mm/s on average, and its splittings were typically a quarter off, and too large for tin(II)."}, "notes": ["The parameters are for atoms at rest. Velocities are for the γ ray of 23.87 keV. The splitting has the sign of eQVzz, for the excited level's tabulated quadrupole moment Q of −132 mb (Stone, IAEA, INDC(NDS)-0833, 2021).", "The isomer shift is against CaSnO₃ or SnO₂, from the density at the nucleus by a straight line that is fitted to the measured shifts of 27 sites. How well it ranks similar crystals hasn't been tested.", "Spin–orbit coupling is left out, which can move the gradients at and beside Au and Sn. In our tests it moved some heavy elements' by next to nothing, and Bi's in Bi₂Se₃ by over half."], "structure": {"cell": {"a": 3.799, "c": 8.353}, "sites": [["Sr", "2g", 0, 0, 0.2322], ["Au", "1c", 0.5, 0.5, 0], ["Sn", "1d", 0.5, 0.5, 0.5]], "relaxed_in": "r²SCAN", "starting_structure": "a calculated one from the Alexandria database"}, "values": {"sites": {"Sn": {"isomer_shift_mm_per_s": 2.25, "quadrupole_splitting_mm_per_s": 1.87, "Vzz_1e21_V_per_m2": -22.6, "asymmetry": 0, "Vzz_axis": "along c"}}}, "ground_state": {"method": "r²SCAN", "program": "dft", "energy_above_hull_meV_per_atom": 72, "magnetic_order": "none"}, "notes_on_the_results": {"notes": ["By Löwdin's projections, Sn's valence shell holds 1.41 s and 2.86 p electrons, of which the p orbital along the axis of Vzz holds 1.15 electrons, and the two across it 0.85 each on average. These counts move charge from anions to cations, so they compare only between sites with like neighbours, and to about 0.03 electron. In our tests such counts followed large changes of a gradient, but not always those of about 10%. In a few test crystals an s electron was worth about +3.6 mm/s of shift, and a p electron −0.4."]}, "run_times": {"this_property": ["r²SCAN single point with electric field gradients (4 atoms, 8,100 k-points): 13 s on 16 vCPUs (AMD EPYC).", "r²SCAN single point with electric field gradients (4 atoms, 3,150 k-points): 21 s on 4 vCPUs (AMD EPYC).", "r²SCAN single point (4 atoms, 1,800 k-points): 23 s on 4 vCPUs (AMD EPYC).", "Together these used 6.4 vCPU-minutes."]}}